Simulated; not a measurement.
{"formula": "Ti3GaN", "space_group": "Pm-3m", "property": "optical response and colour of a metal", "method": {"name": "r²SCAN", "program": "dft", "known_error": "In our tests on 21 metals, its reflectance near 633 nm missed the measured one by 4 percentage points in the median, but by 19 to 28 in copper, TiN and AuAl₂, and in an earlier test by 38 in VN."}, "notes": ["The spectrum is that of independent particles, without local fields or spin–orbit coupling. The free electrons' damping isn't calculated, but taken as 0.1 eV. The transitions between bands are smeared by 0.1 eV, and their lifetimes, which would smooth peaks and dips, are left out.", "A reflectance is a flat surface's at normal incidence, and the colour is that of its mirror reflection in daylight. They and ε are means over polarisations. The film is free-standing and has that mean ε, and the sunlight is AM1.5G. The sphere is far smaller than the wavelength, and a value for a range is a mean over photon energy. The dip is the lowest clear local minimum from 390 to 750 nm, and its place is only rough.", "The lowest plasmon is taken as the first energy at which ε₁ rises through zero with an ε₂ under 2, or under 5 if that zero is sharp. The strongest peak of energy loss can lie far higher. Over 8 eV ε₁ often grazes zero, so the plasmon can be many eV wide, and another zero could have counted. Its energy hasn't been tested against measurement."], "caution": "The crystal's structure or ground state is in some doubt; see the notes after the results.", "values": {"unscreened_plasma_energy_of_free_electrons_eV": 1.9, "lowest_plasmon_eV": 16.25, "interband_onset_eV": null, "reflectance_percent": {"450 nm": 56, "550 nm": 51, "633 nm": 49, "650 nm": 47}, "permittivity_at_633_nm": {"ε1": 16, "ε2": 19}, "dip_in_reflectance": {"wavelength_nm": 720, "reflectance_percent": 42}, "interband_ε2": {"0.5 eV": 50, "0.75 eV": 37, "1 eV": 29, "1.25 eV": 22, "1.5 eV": 17, "2 eV": 21, "3 eV": 18, "5 eV": 7.3}, "colour_CIELAB": {"L*": 78, "a*": -4, "b*": -4, "C*": 6}, "sunlight_absorbed_by_an_opaque_piece_percent": 47, "daylight_through_a_10_nm_film_percent": 17, "absorption_of_a_small_sphere_in_water_um2_per_um3": {"400 to 700 nm": 10, "700 to 1350 nm": 5.6}, "mean_interband_ε2_from_800_to_2500_nm": 29}, "structure": {"cell": {"a": 4.092}, "sites": [["Ti", "3c", 0, 0.5, 0.5], ["Ga", "1a", 0, 0, 0], ["N", "1b", 0.5, 0.5, 0.5]], "relaxed_in": "r²SCAN", "starting_structure": "a calculated one from the Open Quantum Materials Database"}, "ground_state": {"method": "r²SCAN", "program": "dft", "energy_above_hull_meV_per_atom": 111, "magnetic_order": "none"}, "notes_on_the_results": {"notes": ["The mean ε₁ first rises through zero at 0.52 eV, but with an ε₂ of 50 that is too damped to count as a plasmon. The lowest zero that is sharp, or has little loss, is the plasmon at 16.25 eV.", "Up to 8 eV, the mean ε₂ of the transitions between bands has local peaks of 33 at 2.4 eV and 18 at 5.7 eV. It is already over 1 at 0.3 eV, the lowest energy that is looked at, so no onset is given. A clear window, in which it stays under 1 just above the plasmon, is looked for only where the plasmon lies under 5 eV.", "Between 0.5 and 5 eV, a small sphere of it in water absorbs with its most prominent peak at 4.84 eV, where its cross-section for each volume is 59 μm² per μm³ and ε is −0.23 + 7.4i. The sphere's plasmon needs ε₁ near −3.5 and a small ε₂.", "The remaining notes are on the crystal's structure and ground state.", "The crystal lies 111 meV per atom above another structure of this formula, one from OQMD in space group Cmcm."]}, "run_times": {"this_property": ["r²SCAN single point with independent-particle optics (5 atoms, 864 k-points, 65 bands, k·p interpolation between the k-points): 19 s on 4 vCPUs (AMD EPYC)."]}}